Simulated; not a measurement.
{"formula": "CaTiF6", "space_group": "Fm-3m", "property": "spin–orbit splittings at the band edges", "method": {"name": "r²SCAN with spin–orbit coupling", "program": "dft", "known_error": "In our tests on 11 semiconductors with no atom heavier than tellurium, r²SCAN's split-off energies were typically 5% under the measured ones (in Carrier and Wei, arXiv:cond-mat/0403409), while its gaps are usually too narrow, and its spin splittings have had only one test against measurement (Sakano et al., arXiv:1205.3005)."}, "notes": ["The bands, and so the gap, were made self-consistent with spin–orbit coupling, with no atom moved.", "The crystal has an inversion, which with time reversal keeps every level twofold, so no band's spins are split.", "The remaining notes are on the crystal's structure and ground state.", "A measured crystal that otherwise matches it is reported with a distortion to a lower symmetry, which the calculated one lacks.", "The gap of a halide in r²SCAN is typically 25 to 35% too narrow, by our tests."], "values": {"r²SCAN_gap_without_the_coupling_eV": 5.39, "r²SCAN_gap_with_the_coupling_eV": 5.37, "valence_top_at": "Γ", "conduction_bottom_at": "Γ", "valence_spin_splitting_meV": 0, "valence_spin_splitting_coefficient_α_eV_Å": 0, "conduction_spin_splitting_meV": 0, "conduction_spin_splitting_coefficient_α_eV_Å": 0}, "structure": {"cell": {"a": 8.241}, "sites": [["Ca", "4a", 0, 0, 0], ["Ti", "4b", 0.5, 0.5, 0.5], ["F", "24e", 0.2731, 0, 0]], "relaxed_in": "r²SCAN", "starting_structure": "a measured one from the Crystallography Open Database"}, "ground_state": {"method": "r²SCAN", "program": "dft", "energy_above_hull_meV_per_atom": 0, "magnetic_order": "none"}, "notes_on_the_results": {"notes": ["Without the coupling, the valence edge at Γ has three levels within 1.0 meV. With it, the second pair of levels there lies under 1 meV lower than the first, and the third 32 meV lower. The closest fit to one threefold level has a split-off energy of 32 meV. That doesn't count as a value, since unrelated levels can fit so small an energy by chance.", "Without the coupling, the conduction edge at Γ has three levels within 1.0 meV. With it, the second pair of levels there lies under 1 meV higher than the first, and the third 36 meV higher. The closest fit to one threefold level has a split-off energy of 36 meV, with the reverse of the coupling's sign in p orbitals. That doesn't count as a value, since unrelated levels can fit so small an energy by chance.", "The remaining notes are on the crystal's structure and ground state.", "The crystal's relaxation began in space group R-3m with 8 atoms in the primitive cell, and ended within 0.03 Å of the higher symmetry of space group Fm-3m."]}, "run_times": {"this_property": ["r²SCAN+SOC single point with band energies (8 atoms, 4×4×4 k-mesh, with a search for the band edges): 19 s on 16 vCPUs (AMD EPYC)."]}}